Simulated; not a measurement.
{"formula": "Ca6ZnIn3", "space_group": "P2_1/m", "property": "orbital make-up of the electronic states", "method": {"name": "r²SCAN, with Löwdin's projections of the states", "program": "our DFT code", "known_error": "In our tests on 61 crystals, our DFT code and VASP agreed within 0.05 eV on a centre and 1 point on a share nine times in ten, but another choice of orbitals often changes a share by 10 to 60% of itself, and typically moves a centre by 0.1 eV, or by 0.3 for an early metal's d and 0.7 for a metal's p."}, "notes": ["Our DFT code projects the states on free atoms' orbitals, made orthogonal by Löwdin's method, and our own script averages over energy, so counts and shares are approximate.", "A shell's centre is the mean energy of the middle 80% of its filled states, over all its element's atoms, and its marks are the means around their 10% and 90% points. Its count includes its share of the bonds, so a formally empty shell has one too.", "In our tests against measurement (in arXiv:1505.05245 and arXiv:2007.11150), r²SCAN put the d states of Zn and Cd 1.6 to 3.2 eV too high.", "Energies are from the Fermi level, and states are counted down to −17 eV. A shell may have gaps between its marks, so its centre is a mean and needn't be a level. Weight in a distant band can pull a mark far out, and the centre too.", "Densities of states are of both spins, and are converged to about 5%, except beside narrow peaks and in dips. Those at the Fermi level are averaged over about 0.1 eV, so beside a steep edge they take in its tail.", "The rest of the states lies in shells that aren't named, such as most elements' outer s, or in no orbital, as between the atoms. Most metals' empty p shells aren't projected on, so their neighbours' counts and shares take in part of that weight.", "The empty d shell of Ca is projected on for the shares, and not for the counts.", "The d shell of Ca is wide enough to take in part of the neighbours' states, so its weight at the Fermi level can be too high.", "These states are calculated without spin–orbit coupling, which would split In 5p."], "values": {"filled_shells": {"Zn 3d": {"electrons_per_atom": 10.0, "centre_eV": -7.19, "lower_mark_eV": -7.2, "upper_mark_eV": -7.1}, "In 5s": {"electrons_per_atom": 1.6, "centre_eV": -5.29, "lower_mark_eV": -6.9, "upper_mark_eV": -2.4}, "In 5p": {"electrons_per_atom": 3.2, "centre_eV": -1.47, "lower_mark_eV": -3.9, "upper_mark_eV": -0.5}}, "states_at_the_fermi_level_per_eV_per_atom": 0.33, "mean_states_per_eV_per_atom_in_ranges_from_the_fermi_level": {"−1.5 to 0 eV": 0.62, "−0.3 to 0 eV": 0.37, "0 to 0.3 eV": 0.43, "0 to 1.5 eV": 0.66}, "shares_at_the_fermi_level_percent": {"Ca 3d": 54, "In 5p": 19, "In 5s": 3, "the rest": 23}, "states_at_the_fermi_level_per_eV_per_atom_of_its_element": {"Ca 3d": 0.3, "Zn 3d": 0.005, "In 5s": 0.033, "In 5p": 0.21}}, "structure": {"cell": {"a": 9.417, "b": 5.418, "c": 12.364, "beta": 111.57}, "sites": [["Ca", "2e", 0.0231, 0.25, 0.4193], ["Ca", "2e", 0.262, 0.25, 0.0023], ["Ca", "2e", 0.3661, 0.25, 0.3538], ["Ca", "2e", 0.386, 0.25, 0.6433], ["Ca", "2e", 0.6539, 0.25, 0.1776], ["Ca", "2e", 0.8276, 0.25, 0.838], ["Zn", "2e", 0.5452, 0.25, 0.9091], ["In", "2e", 0.0871, 0.25, 0.7224], ["In", "2e", 0.7366, 0.25, 0.5285], ["In", "2e", 0.9705, 0.25, 0.1299]], "relaxed_in": "r²SCAN", "starting_structure": "a calculated one from the Alexandria database"}, "ground_state": {"method": "r²SCAN", "program": "our DFT code", "energy_above_hull_meV_per_atom": 38, "magnetic_order": "none"}, "notes_on_the_results": {"notes": ["Within 1.5 eV of the Fermi level the density of states, per eV and atom and averaged over about 0.1 eV, is highest (1.01) at +1.40 eV. Within 1.5 eV of the Fermi level it is lowest (0.33) at −0.05 eV."]}, "run_times": {"this_property": ["Our DFT code, r²SCAN single point with density of states, 2 runs (20 atoms, 84 k-points, 576-point k-mesh for the density of states): 1.9 to 3.2 min each on 16 vCPUs.", "Of these, the runs added for the analysis of the shells (methods run: r²SCAN) used 51 vCPU-minutes.", "Of these, the runs added for the analysis of the Fermi level (methods run: r²SCAN) used 30 vCPU-minutes.", "A calculation may also rest on runs that weren't added for it."]}}